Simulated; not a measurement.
{"material": "amorphous B₄₆Si₄₀C₁₄ at 2.492 g/cm³", "family": "covalent amorphous films", "design": {"base": "B", "second": "C", "second_percent": 14, "third": "Si", "third_percent": 40, "fourth": null, "fourth_percent": 0, "packing": 102}, "nominal_atomic_percent": {"B": 46.0, "C": 14.0, "Si": 40.0}, "method": "One cell of this glass, which learned potentials quenched from the melt and DFT then relaxed. One cell's values scatter about the glass's. Springs hindered gas molecules from forming while it was hot, and where there is Si they also hinder any O from bonding to C or H. The density is an input. So fast a quench leaves far more dangling bonds than a real film has, and the composition may really crystallise or unmix. VASP then calculated the cells in r²SCAN+rVV10 at one k-point, without spin. A cell counts as relaxed if no force is over 0.15 eV/Å. A learned potential proposes how the ions follow a strain or a field, and directions in which it slides are pinned. That can leave one cell's modulus a fifth too high. The moduli are Voigt's averages, an upper bound. Neighbours are counted within 0.4 Å of the sum of their covalent radii but not across four-membered rings, and their means are over the atoms other than hydrogen. The mean bond length averages each kind of bond's median, and leaves out bonds to hydrogen. The formation energy is from the elements' crystals and molecules, whose runs had their own cutoff and k-meshes, with no correction. The electrons' responses are plain r²SCAN's. The spectrum is of independent electrons on a finer mesh, with the empty bands raised by HSE06's shift. The index is at 633 nm, from ε∞ in a finite field, with that spectrum's dispersion. A defect's absorption can pull a cell's index below √ε∞.", "check_against_measurements": {"summary": "Against measurements on deposited films, at their measured densities, this method's mean error, and its root-mean-square error in a change, were: Young's modulus 15% high and 31% (9 cases, and 4 with no value); index 31% high and 76% (10 cases, and 7 with no value); dielectric constant κ 4% low and 23% (13 cases, and 1 with no value). Over amorphous materials of all sorts, they were 1% high and 2% for 50 bond lengths, and 1% high and 13% for 53 coordination numbers. The index did no better than predicting no change. No formation energy or thermal conductivity was compared.", "properties": {"Young's modulus": {"bar": "missed, with an error in a change of 31%, against a bar of 22% and 143% for predicting no change", "least_change_taken_as_resolved": "37%"}, "dielectric constant κ": {"bar": "missed, with an error in a change of 23%, against a bar of 15% and 40% for predicting no change", "least_change_taken_as_resolved": "27%"}, "mean bond length": {"bar": "missed, with an error in a change of 2.7% among films, against a bar of 2% and 22% for predicting no change", "least_change_taken_as_resolved": "4%"}, "mean coordination number": {"bar": "missed, with an error in a change of 13% (15% among films), against a bar of 10% and 69% for predicting no change", "least_change_taken_as_resolved": "17%"}}, "failed": {"refractive index": "an error in a change of 76%, against a bar of 3.5% and 18% for predicting no change"}}, "atoms_in_the_cell": {"B": 46, "C": 14, "Si": 40}, "density_g_per_cm3": 2.492, "youngs_modulus_gpa": 175.435, "mean_coordination": 4.48, "mean_bond_length_angstrom": 1.961, "formation_energy_ev_per_atom": 0.327, "pressure_gpa": -1.774, "bulk_modulus_gpa": 117.865, "shear_modulus_gpa": 70.066, "hse06_gap_between_levels_at_gamma_ev": 0.393, "failures": ["It gave no response to a field. Its gap in r²SCAN is under 0.25 eV, which is too narrow for a finite field."], "structure_from_the_learned_potential": {"cubic_cell_side_angstrom": 10.603, "positions_angstrom": {"B": [[8.131, 1.821, 3.26], [4.809, 10.194, 0.191], [5.695, 6.345, 8.675], [7.07, 6.466, 9.926], [4.839, 4.951, 3.967], [5.063, 4.014, 0.642], [7.772, 5.382, 0.676], [4.442, 5.205, 9.77], [0.843, 8.994, 0.854], [9.818, 4.741, 4.166], [4.528, 9.976, 6.106], [4.374, 9.266, 1.599], [5.077, 3.549, 9.55], [7.135, 5.47, 8.347], [3.792, 7.62, 2.334], [8.235, 5.039, 9.631], [6.319, 2.933, 0.153], [2.094, 7.71, 8.512], [7.982, 3.698, 0.159], [2.707, 10.3, 2.314], [6.355, 4.487, 3.154], [1.792, 5.088, 0.383], [6.902, 0.797, 8.656], [6.001, 5.735, 0.861], [1.322, 9.829, 7.083], [0.351, 5.982, 0.473], [3.839, 9.204, 3.142], [6.65, 4.218, 1.387], [5.48, 4.678, 8.256], [9.474, 7.564, 8.243], [0.164, 9.95, 3.094], [9.316, 9.792, 2.119], [9.607, 7.594, 6.496], [4.308, 10.18, 4.456], [1.262, 2.725, 5.844], [0.279, 4.048, 5.382], [1.67, 7.181, 0.706], [2.001, 8.13, 3.199], [2.736, 1.414, 2.047], [9.357, 8.585, 0.892], [3.691, 9.259, 8.235], [0.004, 7.556, 0.458], [4.761, 6.039, 5.275], [9.217, 4.338, 5.909], [1.331, 9.262, 5.457], [6.827, 7.738, 3.505]], "C": [[0.246, 10.122, 4.638], [1.392, 9.398, 2.324], [5.392, 6.547, 10.238], [1.868, 4.112, 1.555], [2.098, 9.317, 8.363], [4.219, 8.677, 6.859], [0.668, 5.327, 4.49], [4.71, 9.364, 9.42], [1.943, 8.011, 4.791], [3.497, 4.279, 3.598], [2.338, 6.952, 2.205], [2.843, 5.564, 9.864], [1.982, 6.672, 7.256], [2.608, 7.12, 9.931]], "Si": [[8.211, 8.158, 9.806], [8.332, 6.003, 6.753], [9.318, 9.088, 5.051], [9.356, 6.22, 1.636], [0.784, 0.762, 5.912], [4.117, 1.431, 3.739], [9.966, 9.387, 7.521], [8.766, 0.801, 7.896], [10.102, 5.86, 9.206], [1.403, 10.209, 9.898], [6.109, 2.529, 5.942], [3.129, 3.122, 5.081], [9.796, 2.888, 3.399], [5.877, 9.474, 3.354], [3.313, 7.306, 5.947], [9.631, 2.451, 0.417], [0.088, 1.502, 9.151], [8.353, 0.815, 1.441], [6.525, 9.491, 8.877], [7.874, 5.089, 4.376], [0.776, 6.806, 5.725], [6.553, 6.974, 5.314], [4.738, 4.364, 6.395], [1.716, 5.17, 8.347], [0.969, 2.544, 1.894], [7.926, 10.522, 3.693], [4.212, 7.946, 10.543], [8.732, 7.994, 3.005], [1.999, 5.297, 3.071], [5.531, 6.552, 2.639], [5.846, 7.877, 7.337], [8.274, 2.78, 6.715], [3.761, 2.165, 8.824], [7.108, 3.381, 8.817], [5.255, 0.922, 7.371], [3.564, 3.396, 1.911], [6.314, 2.537, 3.629], [6.426, 0.908, 0.072], [3.21, 0.858, 0.137], [1.661, 2.859, 7.868]]}}, "structure_relaxed_by_dft": {"cubic_cell_side_angstrom": 10.603, "positions_angstrom": {"B": [[8.083, 1.842, 3.187], [4.849, 10.121, 0.203], [5.694, 6.363, 8.694], [7.099, 6.452, 9.986], [4.875, 4.918, 3.955], [5.051, 4.016, 0.633], [7.797, 5.334, 0.703], [4.418, 5.174, 9.787], [0.831, 9.037, 0.918], [9.842, 4.78, 4.035], [4.482, 10.017, 6.117], [4.433, 9.246, 1.603], [5.053, 3.538, 9.539], [7.146, 5.465, 8.366], [3.784, 7.638, 2.338], [8.257, 5.027, 9.638], [6.326, 2.929, 0.144], [2.094, 7.705, 8.519], [7.974, 3.664, 0.177], [2.763, 10.325, 2.414], [6.381, 4.487, 3.147], [1.798, 5.122, 0.406], [6.848, 0.831, 8.643], [5.962, 5.728, 0.864], [1.277, 9.807, 7.094], [0.285, 5.986, 0.502], [3.886, 9.166, 3.159], [6.641, 4.213, 1.401], [5.497, 4.676, 8.235], [9.423, 7.564, 8.257], [0.208, 9.972, 3.117], [9.326, 9.786, 2.127], [9.616, 7.549, 6.518], [4.305, 10.215, 4.444], [1.274, 2.731, 5.82], [0.331, 4.076, 5.299], [1.676, 7.092, 0.717], [2.046, 8.127, 3.217], [2.746, 1.422, 2.013], [9.398, 8.702, 0.856], [3.661, 9.244, 8.231], [0.038, 7.58, 0.647], [4.772, 6.123, 5.233], [9.196, 4.323, 5.788], [1.318, 9.28, 5.474], [6.879, 7.734, 3.528]], "C": [[0.242, 10.168, 4.652], [1.441, 9.432, 2.375], [5.402, 6.558, 10.243], [1.853, 4.121, 1.563], [2.075, 9.298, 8.376], [4.186, 8.699, 6.848], [0.706, 5.366, 4.466], [4.669, 9.346, 9.416], [1.932, 8.03, 4.796], [3.51, 4.31, 3.62], [2.359, 6.953, 2.19], [2.843, 5.538, 9.868], [1.989, 6.667, 7.251], [2.582, 7.111, 9.924]], "Si": [[8.195, 8.18, 9.848], [8.329, 5.964, 6.76], [9.332, 9.101, 5.006], [9.368, 5.935, 1.862], [0.812, 0.786, 5.938], [4.155, 1.474, 3.707], [9.902, 9.403, 7.443], [8.711, 0.797, 7.894], [10.122, 5.817, 9.233], [1.382, 10.197, 9.91], [6.081, 2.533, 5.893], [3.133, 3.127, 5.078], [9.778, 2.836, 3.334], [5.897, 9.476, 3.328], [3.281, 7.332, 5.965], [9.636, 2.43, 0.401], [0.074, 1.492, 9.106], [8.328, 0.793, 1.395], [6.523, 9.519, 8.947], [7.851, 5.111, 4.358], [0.778, 6.816, 5.723], [6.626, 7.042, 5.366], [4.757, 4.381, 6.354], [1.717, 5.181, 8.345], [0.978, 2.523, 1.87], [7.952, 10.537, 3.63], [4.175, 7.929, 10.543], [8.774, 7.948, 2.979], [2.018, 5.31, 3.074], [5.528, 6.517, 2.736], [5.78, 7.886, 7.381], [8.248, 2.777, 6.657], [3.732, 2.166, 8.799], [7.155, 3.354, 8.782], [5.204, 0.96, 7.347], [3.56, 3.393, 1.895], [6.276, 2.542, 3.6], [6.411, 0.926, 0.064], [3.21, 0.845, 0.104], [1.647, 2.883, 7.855]]}}, "run_times": ["melt and quenches on learned NEPs in LAMMPS, and an anneal on PET-MAD-S 1.6, 6 runs (100 atoms): 2,712 to 5,836 s each on 4 vCPUs (AMD EPYC, Intel Xeon).", "r²SCAN+rVV10 relaxation in VASP, 6 runs (100 atoms): 272 to 1,242 s each on 16 vCPUs (AMD EPYC, Intel Xeon).", "r²SCAN response to a field in VASP, with no result, 3 runs: 44 to 2,544 s each on 16 vCPUs (AMD EPYC, Intel Xeon).", "r²SCAN+rVV10 elastic constants in VASP, 6 runs (100 atoms): 727 to 1,568 s each on 16 vCPUs (AMD EPYC, Intel Xeon).", "HSE06 levels in VASP, 4 runs (100 atoms): 65 to 171 s each on 16 vCPUs (AMD EPYC, Intel Xeon).", "r²SCAN optical spectrum in VASP, 4 runs (100 atoms): 261 to 359 s each on 16 vCPUs (AMD EPYC, Intel Xeon).", "r²SCAN response to a field in VASP (100 atoms): 1,464 s on 16 vCPUs (AMD EPYC).", "r²SCAN+rVV10 force constants in VASP (100 atoms): 391 s on 16 vCPUs (AMD EPYC)."]}